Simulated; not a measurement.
{"formula": "FeNiPd6", "space_group": "P4/mmm", "property": "magnetic ground state among collinear orders", "method": {"name": "r²SCAN", "program": "dft", "known_error": "On metals of V to Ni other than oxides and halides in our tests, it told rightly whether a magnet has a net moment or is an antiferromagnet in 82 of 96, made strong magnets' net moments 14% too large on average, and gave moments to 13 of 22 that have no magnetic order. Its competing phases and elements may have used any of our builds. Put on one zero, their energies agreed within 0.13 meV per atom in nine of ten, but about one magnetic run in fifty ended in another state."}, "notes": ["The moments are spins alone, and a site's is that within a sphere whose radius is about 0.4 of its atom's shortest bond.", "A label such as Pd1 counts that element's sites, in the structure's order.", "Moments that are too large can reverse the polarisation's sign, as they do in iron.", "r²SCAN puts the magnetic metals Cr, Fe and Co too low in energy beside many of their compounds, so one that has been made can seem unstable, most of all where that element is among its competing phases.", "In our tests r²SCAN made most magnetic metals' net moments too large, a few by over half. A weak moment can be several times too large, and even a large one may not be real."], "caution": "Some of these results are doubtful; see the notes after them.", "values": {"magnetic_order": "ferromagnetic", "kind_of_order_is_decided_in_this_method": true, "net_moment_μB_per_formula_unit": 6.35, "magnetisation_T": 0.65, "site_moments_μB": {"Fe": 3.54, "Ni": 1.14, "Pd1": 0.34, "Pd2": 0.33, "Pd3": 0.33}, "spin_polarisation_at_fermi_level_percent": -56, "list_of_orders": [{"order": "parallel spins", "energy_meV_per_magnetic_atom": 0}, {"order": "spins opposed in none of the Fe–Fe pairs at 3.85 Å and half at 7.68 Å", "energy_meV_per_magnetic_atom": 31}, {"order": "spins opposed in none of the Fe–Fe pairs at 3.85 Å and all at 7.68 Å", "energy_meV_per_magnetic_atom": 58}, {"order": "spins opposed in half of the Fe–Fe pairs at 3.85 Å and none at 7.68 Å", "energy_meV_per_magnetic_atom": 75}, {"order": "spins opposed in all of the Fe–Fe pairs at 3.85 Å and none at 7.68 Å", "energy_meV_per_magnetic_atom": 130}]}, "structure": {"cell": {"a": 3.857, "c": 7.665}, "sites": [["Fe", "1a", 0, 0, 0], ["Ni", "1b", 0, 0, 0.5], ["Pd", "1c", 0.5, 0.5, 0], ["Pd", "1d", 0.5, 0.5, 0.5], ["Pd", "4i", 0, 0.5, 0.2486]], "relaxed_in": "r²SCAN", "starting_structure": "a guess, made by putting other elements into another crystal's structure, and relaxing or resizing it with learned potentials"}, "ground_state": {"method": "r²SCAN", "program": "dft", "energy_above_hull_meV_per_atom": 44}, "notes_on_the_results": {"notes": ["By their coarse meshes of k-points, the list's energies can be several meV off.", "The polarisation is averaged over about 0.1 eV, and is negative since it favours the minority spin.", "This is the lowest state found from nine collinear starts. The list's distances and energies, per Fe or Ni atom, are from rougher runs with fewer k-points, on the structure relaxed from parallel spins. With the two compared states relaxed and with the full k-points, the best other state of short period (spins opposed in none of the pairs at 3.85 Å and all at 7.68 Å) lies 57 meV per Fe or Ni atom higher. An order that turns over less often, as with two layers up and two down, or unevenly, as with one spin in four, lies closer to parallel spins, at +31 meV per Fe or Ni atom in the rougher runs, but isn't counted as the best other state. The list leaves out further states, from +89 up."]}}